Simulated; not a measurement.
{"formula": "Pd8GeSb2", "space_group": "Immm", "property": "optical response and colour of a metal", "method": {"name": "r²SCAN", "program": "dft", "known_error": "In our tests on 21 metals, its reflectance near 633 nm missed the measured one by 4 percentage points in the median, but by 19 to 28 in copper, TiN and AuAl₂, and in an earlier test by 38 in VN."}, "notes": ["The spectrum is that of independent particles, without local fields or spin–orbit coupling. The free electrons' damping isn't calculated, but taken as 0.1 eV. The transitions between bands are smeared by 0.1 eV, and their lifetimes, which would smooth peaks and dips, are left out.", "A reflectance is a flat surface's at normal incidence, and the colour is that of its mirror reflection in daylight. They and ε are means over polarisations. The film is free-standing and has that mean ε, and the sunlight is AM1.5G. The sphere is far smaller than the wavelength, and a value for a range is a mean over photon energy.", "The lowest plasmon is taken as the first energy at which ε₁ rises through zero with an ε₂ under 2, or under 5 if that zero is sharp."], "values": {"unscreened_plasma_energy_of_free_electrons_eV": 3.71, "least_unscreened_plasma_energy_over_polarisations_eV": 3.37, "polarisation_of_plasmon_and_onset": "along b", "lowest_plasmon_eV": null, "interband_onset_eV": null, "reflectance_percent": {"450 nm": 53, "550 nm": 57, "633 nm": 60, "650 nm": 61}, "permittivity_at_633_nm": {"ε1": -6.7, "ε2": 19}, "interband_ε2": {"0.5 eV": 65, "0.75 eV": 58, "1 eV": 44, "1.25 eV": 35, "1.5 eV": 31, "2 eV": 18, "3 eV": 10, "5 eV": 6.6}, "plasmonic_quality_−ε1/ε2_at_633_nm": 0.36, "colour_CIELAB": {"L*": 80, "a*": 1, "b*": 5, "C*": 5}, "sunlight_absorbed_by_an_opaque_piece_percent": 38, "daylight_through_a_10_nm_film_percent": 26, "width_of_hyperbolic_range_eV": 0.0, "absorption_of_a_small_sphere_in_water_um2_per_um3": {"400 to 700 nm": 19, "700 to 1350 nm": 4.4}, "mean_interband_ε2_from_800_to_2500_nm": 46}, "structure": {"cell": {"a": 4.058, "b": 7.584, "c": 11.797}, "sites": [["Pd", "4g", 0, 0.3096, 0], ["Pd", "4i", 0, 0, 0.1271], ["Pd", "8l", 0, 0.2358, 0.3378], ["Ge", "2b", 0, 0.5, 0.5], ["Sb", "4j", 0.5, 0, 0.3136]], "relaxed_in": "r²SCAN", "starting_structure": "a calculated one from the Alexandria database"}, "ground_state": {"method": "r²SCAN", "program": "dft", "energy_above_hull_meV_per_atom": 59, "magnetic_order": "none"}, "notes_on_the_results": {"notes": ["The free electrons' plasma energy is 3.71 eV (3.4 along a, 4.2 along b and 3.5 along c). The plasmon is given for light polarised along b, where the crystal conducts best. That polarisation's ε₁ first rises through zero at 7.36 eV, but with an ε₂ of 4.0 that is too damped to count as a plasmon. With such a loss a zero counts only if its width is under a fifth of its energy, and this one's width is 5.51 eV. That polarisation has no plasmon up to 24 eV.", "For light polarised along b, the ε₂ of the transitions between bands is already over 1 at 0.3 eV, the lowest energy that is looked at, so no onset is given.", "At 633 nm, depending on the polarisation, it reflects 59% along a, 60% along b and 62% along c, a contrast of 4 points by the unrounded values.", "The absorption of a small sphere of it in water has no strong, clear peak between 0.5 and 5 eV, but rises to 62 μm² per μm³ by 5 eV. The sphere's plasmon needs ε₁ near −3.5 and a small ε₂.", "From 4.25 eV to 7.08 eV, ε₁ is negative for one polarisation and positive for another, and that is the widest of several such stretches. But to count as hyperbolic it has to be larger in size than ε₂ in both, and no such range is 0.05 eV wide. Within that stretch it comes nearest at 6.70 eV, where ε is 0.69 + 5.2i along a, −0.63 + 4.7i along b and −0.27 + 5.2i along c."]}, "run_times": {"this_property": ["r²SCAN single point with independent-particle optics (11 atoms, 324 k-points, 162-point k-mesh for the optics, 190 bands, k·p interpolation between the k-points): 2.1 min on 4 vCPUs (Intel Xeon)."]}}